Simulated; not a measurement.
{"formula": "Au5Zn2Al3", "space_group": "P-1", "property": "relaxed structure and formation energy", "method": {"name": "r²SCAN", "program": "our DFT code", "known_error": "On alloys and other crystals with few anions or none in our tests, it missed measured formation enthalpies by 0.05 eV per atom and volumes by 1.5% on average. Its competing phases and elements may have used any of our builds. Put on one zero, their energies agreed within 0.13 meV per atom in nine of ten, but about one magnetic run in fifty ended in another state."}, "notes": ["The values with spin–orbit coupling rest on a further run, with no atom moved. All the others leave it out. In our tests on six compounds, our DFT code and VASP differed by 0.01 eV per atom on average in the coupling's effect on the formation energy.", "The hull is built from a list of measured and predicted phases of these elements, in the same method. Most of those were relaxed by a learned potential and then loosely by DFT, which in a few left the potential's cell as it was.", "In our tests the cohesive energies of 22 transition metals missed by 0.4 eV per atom on average, and a compound carries its elements' errors in proportion.", "The states at the Fermi level are averaged over about 0.1 eV.", "A label such as Au1 counts that element's sites, in the structure's order.", "The formation energy is relative to fcc Au, hcp Zn and fcc Al.", "Our list of phases has no other structure of this formula, so none was compared."], "values": {"formation_energy_eV_per_atom": -0.274, "energy_above_hull_meV_per_atom": 65, "cohesive_energy_eV_per_atom": 3.36, "band_gap_eV": 0.0, "states_at_fermi_level_per_eV_per_atom": 0.27, "unenhanced_sommerfeld_coefficient_mJ_per_K2_per_mol_of_atoms": 0.65, "density_g_per_cm3": 11.73, "volume_Å3_per_atom": 16.94, "magnetic_order": "none", "formation_energy_with_spin_orbit_eV_per_atom": -0.294, "band_gap_with_spin_orbit_eV": 0.0, "states_at_fermi_level_with_spin_orbit_per_eV_per_atom": 0.27, "dimensions_of_bonding": 3, "is_polar": false, "nearest_neighbours_Å": {"Au–Al": 2.53, "Au–Zn": 2.55}, "neighbours": {"Au1": "4 Al (3 at 2.63 to 2.71 and 1 at 3.13 Å), 2 Zn at 2.67 and 2.78 Å and 4 Au at 2.85 to 3.03 Å", "Au2": "4 Al at 2.53 to 2.87 Å, 2 Zn at 2.55 and 2.72 Å and 4 Au at 2.86 to 3.23 Å", "Au3 and Au5": "2 Zn at 2.59 to 2.68 Å, 4 Al at 2.59 to 2.92 Å and 5 Au at 2.86 to 3.23 Å", "Au4": "5 Al at 2.57 to 2.81 Å, 2 Zn at 2.73 and 2.94 Å and 2 Au at 2.85 and 2.89 Å", "Zn1 and Zn2": "5 Au at 2.55 to 2.94 Å, 2 Zn at 2.62 to 2.79 Å and 3 Al at 2.78 to 3.19 Å", "Al1": "8 Au at 2.63 to 2.92 Å, 2 Zn at 2.78 and 3.19 Å and 1 Al at 3.01 Å", "Al2": "7 Au at 2.53 to 3.13 Å, 2 Al at 2.96 and 2.99 Å and 2 Zn at 3.00 and 3.10 Å", "Al3": "6 Au at 2.57 to 2.71 Å, 3 Al (1 at 2.95, 1 at 2.99 and 1 at 3.01 Å) and 2 Zn at 3.07 and 3.14 Å"}, "lowest_mixture_of_other_formulas": [{"formula": "Au2Zn2Al", "space_group": "P2_1/m", "share_of_atoms": 0.5, "formation_energy_eV_per_atom": -0.313, "structure_is_from": "our own calculations"}, {"formula": "Au7Al4", "space_group": "P2_1/m", "share_of_atoms": 0.44, "formation_energy_eV_per_atom": -0.349, "structure_is_from": "our own calculations"}, {"formula": "AuAl2", "space_group": "Fm-3m", "share_of_atoms": 0.06, "formation_energy_eV_per_atom": -0.483, "structure_is_from": "the Materials Project"}], "energy_above_that_mixture_meV_per_atom": 65}, "structure": {"cell": {"a": 6.491, "b": 7.247, "c": 7.501, "alpha": 76.09, "beta": 87.55, "gamma": 81.53}, "sites": [["Au", "2i", -0.009, 0.2888, 0.0168], ["Au", "2i", 0.0619, 0.2242, 0.6493], ["Au", "2i", 0.2877, 0.5526, 0.5583], ["Au", "2i", 0.3347, 0.1006, 0.2475], ["Au", "2i", 0.3966, 0.7257, 0.167], ["Zn", "2i", 0.105, 0.8727, 0.6359], ["Zn", "2i", 0.4115, 0.6222, 0.8561], ["Al", "2i", 0.1159, 0.4383, 0.2791], ["Al", "2i", 0.2934, 0.035, 0.913], ["Al", "2i", 0.4486, 0.1941, 0.5341]], "relaxed_in": "r²SCAN", "before_relaxation": {"source": "a calculated one from the Alexandria database", "space_group": "P-1", "cell": {"a": 6.148, "b": 7.312, "c": 7.903, "alpha": 77, "beta": 89.19, "gamma": 85.53}, "sites": [["Au", "2i", 0.0014, 0.2898, 0.0176], ["Au", "2i", 0.0361, 0.2076, 0.6672], ["Au", "2i", 0.2783, 0.5439, 0.5622], ["Au", "2i", 0.3416, 0.098, 0.2548], ["Au", "2i", 0.4214, 0.727, 0.1669], ["Zn", "2i", 0.1232, 0.8687, 0.631], ["Zn", "2i", 0.3992, 0.6109, 0.8641], ["Al", "2i", 0.1281, 0.4478, 0.2668], ["Al", "2i", 0.269, 0.0183, 0.9282], ["Al", "2i", 0.4347, 0.1881, 0.5416]]}}, "notes_on_the_results": {"notes": ["DFT reaches this structure both by itself and after a learned potential has taken the relaxation's first steps. No distortion of lower symmetry was looked for, except any that an order of spins or orbitals brings, so the crystal may be unstable against one.", "No lower state came from starting with parallel spins.", "Its electrons could fill whole bands, but these overlap the next by at least 1.23 eV."]}, "run_times": {"relaxation_and_ground_state": ["The learned potential PET-MAD, first guess at the structure, which DFT may not use (20 atoms): 18 s on 4 vCPUs (AMD EPYC).", "Our DFT code, r²SCAN single point, 6 runs (20 atoms): from 19 s (36 k-points, spin-polarised) to 58 s (120 k-points, spin-polarised, light settings) on 16 vCPUs (Intel Xeon), summing to 3.4 min.", "Our DFT code, r²SCAN relaxation, 4 runs (20 atoms): from 21 s (48 k-points, 5 steps) to 2.1 min (280 k-points, 6 steps) on 16 vCPUs (Intel Xeon), summing to 4.1 min.", "Our DFT code, r²SCAN single point with band energies (20 atoms, 144 k-points, bands at 364 k-points): 56 s on 16 vCPUs (Intel Xeon).", "Our DFT code, r²SCAN single point with density of states (20 atoms, 64 k-points, 512-point k-mesh for the density of states): 46 s on 16 vCPUs (Intel Xeon).", "Our DFT code, r²SCAN+SOC single point with density of states (20 atoms, 64 k-points, 512-point k-mesh for the density of states): 2.0 min on 16 vCPUs (Intel Xeon).", "Together these used 3.0 vCPU-hours."]}}